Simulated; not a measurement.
{"formula": "Na2CrH2F8", "space_group": "C2/m", "property": "magnetic ground state among collinear orders", "method": {"name": "r²SCAN+U (U = 1 eV on Cr)", "program": "dft", "known_error": "On oxides and halides with a U in our tests, it told rightly whether a magnet has a net moment or is an antiferromagnet in 158 of 184, missed measured ordered moments by 0.3 μB on average, and gave an order to 10 of 11 that really have none. Its competing phases and elements may have used one too. Put on one zero, their energies agreed within 0.13 meV per atom in nine of ten, but about one magnetic run in fifty ended in another state."}, "notes": ["The moments are spins alone, and a site's is that within a sphere whose radius is about 0.4 of its atom's shortest bond.", "In our tests on five chlorides and bromides, the gap in r²SCAN with a U was up to 1.5 eV too narrow. We have tested no fluoride, whose gap may be several eV too narrow."], "caution": "Some of these results are doubtful; see the notes after them.", "structure": {"cell": {"a": 7.347, "b": 7.891, "c": 5.361, "beta": 115.1}, "sites": [["Na", "4g", 0, 0.2622, 0], ["Cr", "2c", 0, 0, 0.5], ["H", "4i", 0.3446, 0, 0.2768], ["F", "4i", 0.142, 0, 0.2784], ["F", "4i", 0.4577, 0, 0.2298], ["F", "8j", 0.1606, 0.1618, 0.7236]], "relaxed_in": "r²SCAN+U (U = 1 eV on Cr)", "starting_structure": "a calculated one from the Materials Project"}, "values": {"magnetic_order": "ferromagnetic", "kind_of_order_is_decided_in_this_method": false, "net_moment_μB_per_formula_unit": 2.0, "magnetisation_T": 0.17, "site_moments_μB": {"Cr": 1.63}, "list_of_orders": [{"order": "spins opposed in all of the Cr–Cr pairs at 5.36 Å and none at 5.39 Å", "energy_meV_per_magnetic_atom": 0.0}, {"order": "parallel spins", "energy_meV_per_magnetic_atom": 0}, {"order": "spins opposed in all of the Cr–Cr pairs at 5.36 Å and half at 5.39 Å", "energy_meV_per_magnetic_atom": 0.0}, {"order": "spins opposed in all of the Cr–Cr pairs at 5.36 Å and all at 5.39 Å", "energy_meV_per_magnetic_atom": 0.1}]}, "ground_state": {"method": "r²SCAN+U", "program": "dft", "energy_above_hull_meV_per_atom": 0}, "notes_on_the_results": {"notes": ["By their coarse meshes of k-points, the list's energies can be several meV off.", "The lowest orders that were compared lie within 1 meV per magnetic atom of each other, so in this method the crystal would order only below about 10 K, if at all, unless other pairs of spins couple more strongly.", "The magnetic order is undecided, since the lowest states are too close to rank with confidence. One of them has opposed spins and no net moment, and the values are for another.", "This is the lowest state found from seven collinear starts. The list's distances and energies, per Cr, are from rougher runs with fewer k-points, on the structure relaxed from parallel spins. With the full k-points, and relaxed only where that promised a gain, the best other state lies within 0.1 meV per Cr of it. The gap depends on the order: in r²SCAN+U and on the same k-points, another state, with opposed spins and no net moment, has a gap that is 0.07 eV wider. The list leaves out further states, from +0.1 up.", "The electrons with a U may settle in several states, and this is the lowest that a search found in this cell."]}}